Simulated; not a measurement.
{"material": "amorphous Zr₀.₈Ta₀.₂O₂.₁ on GaN", "family": "amorphous insulators on GaN and silicon carbide", "design": {"channel": "GaN", "host": "Zr", "guest": "Ta", "share": 0.2, "nitrogen": 0}, "what": "one periodic stack of amorphous Zr₀.₈Ta₀.₂O₂.₁ and GaN(0001), with two interfaces", "formula": "Ga120Ta6Zr24H18N120O72", "method": "Quenched from the melt with the learned potential PET-MAD, and partly relaxed in r²SCAN with the channel's inner planes held. The barriers use this stack's line-up, HSE06 edges for the channel, and dielectric-dependent PBE0 edges for the vibrating glass. The channel is two mirrored halves, whose backs are capped with hydrogen and face each other across a gap.", "check_against_measurements": {"summary": "Barriers for holes were compared with 18 photoemission values from three groups, mostly of simple oxides on GaN. A change of insulator within one group's values was 0.63 eV off, against 1.03 eV for predicting no change, but among the metal oxides alone it was hardly better than predicting no change. Barriers for electrons failed the same check (1.6 eV off, no better than no change), and oxynitrides, the interface's own dipole and the other properties are unchecked.", "properties": {"barrier for holes": {"bar": "missed, with an error in a change of 0.63 eV, where 0.5 was allowed and predicting no change gives 1.03", "least_change_taken_as_resolved": "0.65 eV"}}, "failed": {"barrier for electrons": "an error in a change of 1.63 eV, against a bar of 0.50 and 1.60 for predicting no change"}}, "known_limit": "Against 12 measured cases on GaN and SiC, ten of this method's conduction edges were within about 0.8 eV, as often high as low. MgO's was about 3 eV too low, and that of an oxide of Al and Ti 1.5 eV too high. So a change in the barrier for electrons between insulators was no better than predicting none.", "caveats": ["By our own rule, a cell is partly crystallised if its cations' strongest Bragg peak is over half a perfect crystal's. Glassy ones have 0.15 to 0.4 of it, and some lie between.", "The hybrid's gaps of these glasses can miss those of real films by about 2 eV either way. Silica's is 9.9 eV against a measured 8.9 (Afanas'ev and Stesmans, 2000), and MgO's barriers on GaN are 2.3 eV for holes and 0.1 for electrons, against a measured 1.2 and 2.8 (Supardan and colleagues, 2019)."], "against_photoemission": "This very pair wasn't compared. In the check's ZrO₂ on GaN, the insulator's conduction edge over the channel's valence edge is 0.32 eV below one group's measured value, and the barrier for holes is 0.75 eV above one group's measured value. This design may miss by another amount.", "quench_ps": 13.8, "partly_crystallised": false, "strongest_bragg_peak_of_the_cations": 0.412, "barriers_ev": {"electrons": 1.321, "holes": 1.074}, "r2scan_gap_at_one_k_point_ev": 2.415, "largest_force_left_ev_angstrom": 0.045, "structure_from_learned_potential": {"lattice_angstrom": [[9.567, 5.524, 0.0], [-9.567, 5.524, 0.0], [0.0, 0.0, 44.404]], "sites_fractional": [["Ga", 0.9982, 0.499, 0.6348], ["Ga", 0.1623, 0.8274, 0.633], ["Ga", 0.992, 0.9901, 0.6342], ["Ga", 0.1607, 0.3309, 0.6316], ["Ga", 0.3329, 0.6647, 0.6322], ["Ga", 0.3305, 0.164, 0.6245], ["Ga", 0.4937, 0.4992, 0.6299], ["Ga", 0.6663, 0.8301, 0.6307], ["Ga", 0.5028, 0.9975, 0.6337], ["Ga", 0.6635, 0.3259, 0.6308], ["Ga", 0.8247, 0.6573, 0.6321], ["Ga", 0.8305, 0.1663, 0.6337], ["N", 0.1656, 0.6633, 0.6181], ["N", 0.3327, 0.9964, 0.619], ["N", 0.1602, 0.1602, 0.6186], ["N", 0.3276, 0.4966, 0.6163], ["N", 0.4987, 0.8314, 0.6174], ["N", 0.4976, 0.3319, 0.6166], ["N", 0.6626, 0.6623, 0.6163], ["N", 0.8326, 0.0008, 0.6181], ["N", 0.6631, 0.1616, 0.6168], ["N", 0.8302, 0.4941, 0.6179], ["N", 0.995, 0.8255, 0.618], ["N", 0.9954, 0.3327, 0.6182], ["Ga", 0.1662, 0.6653, 0.5741], ["Ga", 0.3336, 0.9973, 0.5733], ["Ga", 0.1636, 0.1657, 0.5732], ["Ga", 0.3324, 0.5001, 0.573], ["Ga", 0.4997, 0.833, 0.5737], ["Ga", 0.5016, 0.3347, 0.5723], ["Ga", 0.6668, 0.6666, 0.5729], ["Ga", 0.8334, 0.0008, 0.574], ["Ga", 0.6665, 0.1655, 0.5735], ["Ga", 0.834, 0.4997, 0.5739], ["Ga", 0.9993, 0.8323, 0.5741], ["Ga", 0.9985, 0.3337, 0.5742], ["N", 0.0, 0.5, 0.559], ["N", 0.1667, 0.8333, 0.559], ["N", 0.0, 0.0, 0.559], ["N", 0.1667, 0.3333, 0.559], ["N", 0.3333, 0.6667, 0.559], ["N", 0.3333, 0.1667, 0.559], ["N", 0.5, 0.5, 0.559], ["N", 0.6667, 0.8333, 0.559], ["N", 0.5, 0.0, 0.559], ["N", 0.6667, 0.3333, 0.559], ["N", 0.8333, 0.6667, 0.559], ["N", 0.8333, 0.1667, 0.559], ["Ga", 0.0, 0.5, 0.5149], ["Ga", 0.1667, 0.8333, 0.5149], ["Ga", 0.0, 0.0, 0.5149], ["Ga", 0.1667, 0.3333, 0.5149], ["Ga", 0.3333, 0.6667, 0.5149], ["Ga", 0.3333, 0.1667, 0.5149], ["Ga", 0.5, 0.5, 0.5149], ["Ga", 0.6667, 0.8333, 0.5149], ["Ga", 0.5, 0.0, 0.5149], ["Ga", 0.6667, 0.3333, 0.5149], ["Ga", 0.8333, 0.6667, 0.5149], ["Ga", 0.8333, 0.1667, 0.5149], ["N", 0.1667, 0.6667, 0.5005], ["N", 0.3333, 1.0, 0.5005], ["N", 0.1667, 0.1667, 0.5005], ["N", 0.3333, 0.5, 0.5005], ["N", 0.5, 0.8333, 0.5005], ["N", 0.5, 0.3333, 0.5005], ["N", 0.6667, 0.6667, 0.5005], ["N", 0.8333, 1.0, 0.5005], ["N", 0.6667, 0.1667, 0.5005], ["N", 0.8333, 0.5, 0.5005], ["N", 0.0, 0.8333, 0.5005], ["N", 1.0, 0.3333, 0.5005], ["Ga", 0.1667, 0.6667, 0.4564], ["Ga", 0.3333, 1.0, 0.4564], ["Ga", 0.1667, 0.1667, 0.4564], ["Ga", 0.3333, 0.5, 0.4564], ["Ga", 0.5, 0.8333, 0.4564], ["Ga", 0.5, 0.3333, 0.4564], ["Ga", 0.6667, 0.6667, 0.4564], ["Ga", 0.8333, 1.0, 0.4564], ["Ga", 0.6667, 0.1667, 0.4564], ["Ga", 0.8333, 0.5, 0.4564], ["Ga", 0.0, 0.8333, 0.4564], ["Ga", 1.0, 0.3333, 0.4564], ["N", 0.0, 0.5, 0.442], ["N", 0.1667, 0.8333, 0.442], ["N", 0.0, 0.0, 0.442], ["N", 0.1667, 0.3333, 0.442], ["N", 0.3333, 0.6667, 0.442], ["N", 0.3333, 0.1667, 0.442], ["N", 0.5, 0.5, 0.442], ["N", 0.6667, 0.8333, 0.442], ["N", 0.5, 0.0, 0.442], ["N", 0.6667, 0.3333, 0.442], ["N", 0.8333, 0.6667, 0.442], ["N", 0.8333, 0.1667, 0.442], ["Ga", 0.0, 0.5, 0.3979], ["Ga", 0.1667, 0.8333, 0.3979], ["Ga", 0.0, 0.0, 0.3979], ["Ga", 0.1667, 0.3333, 0.3979], ["Ga", 0.3333, 0.6667, 0.3979], ["Ga", 0.3333, 0.1667, 0.3979], ["Ga", 0.5, 0.5, 0.3979], ["Ga", 0.6667, 0.8333, 0.3979], ["Ga", 0.5, 0.0, 0.3979], ["Ga", 0.6667, 0.3333, 0.3979], ["Ga", 0.8333, 0.6667, 0.3979], ["Ga", 0.8333, 0.1667, 0.3979], ["N", 0.1667, 0.6667, 0.3835], ["N", 0.3333, 1.0, 0.3835], ["N", 0.1667, 0.1667, 0.3835], ["N", 0.3333, 0.5, 0.3835], ["N", 0.5, 0.8333, 0.3835], ["N", 0.5, 0.3333, 0.3835], ["N", 0.6667, 0.6667, 0.3835], ["N", 0.8333, 1.0, 0.3835], ["N", 0.6667, 0.1667, 0.3835], ["N", 0.8333, 0.5, 0.3835], ["N", 0.0, 0.8333, 0.3835], ["N", 1.0, 0.3333, 0.3835], ["H", 0.3333, 1.0, 0.3605], ["H", 0.1667, 0.1667, 0.3605], ["H", 0.3333, 0.5, 0.3605], ["H", 0.5, 0.8333, 0.3605], ["H", 0.6667, 0.6667, 0.3605], ["H", 0.6667, 0.1667, 0.3605], ["H", 0.8333, 0.5, 0.3605], ["H", 0.0, 0.8333, 0.3605], ["H", 1.0, 0.3333, 0.3605], ["Ga", 0.0062, 0.5061, 0.0019], ["Ga", 0.171, 0.8406, 0.9976], ["Ga", 0.0046, 0.0027, 0.0007], ["Ga", 0.1737, 0.3377, 0.9995], ["Ga", 0.3409, 0.6728, 0.9972], ["Ga", 0.3362, 0.1706, 0.0017], ["Ga", 0.5044, 0.5026, 0.0001], ["Ga", 0.6692, 0.8423, 0.9995], ["Ga", 0.5008, 0.0037, 0.9997], ["Ga", 0.6753, 0.3371, 0.0011], ["Ga", 0.8403, 0.6732, 0.0014], ["Ga", 0.8385, 0.1759, 0.0029], ["N", 0.1749, 0.6756, 0.0128], ["N", 0.335, 0.0027, 0.0146], ["N", 0.1685, 0.169, 0.015], ["N", 0.3396, 0.5069, 0.0138], ["N", 0.5028, 0.8387, 0.0144], ["N", 0.5065, 0.3368, 0.0148], ["N", 0.6704, 0.6738, 0.0133], ["N", 0.8382, 0.0058, 0.0145], ["N", 0.6673, 0.1678, 0.015], ["N", 0.8393, 0.5061, 0.0158], ["N", 0.0061, 0.838, 0.0148], ["N", 0.0089, 0.34, 0.0154], ["Ga", 0.169, 0.6691, 0.0575], ["Ga", 0.3332, 0.9997, 0.0583], ["Ga", 0.1666, 0.167, 0.0586], ["Ga", 0.3342, 0.5015, 0.0578], ["Ga", 0.5, 0.8337, 0.058], ["Ga", 0.5009, 0.3339, 0.0586], ["Ga", 0.6669, 0.6678, 0.058], ["Ga", 0.8339, 0.0001, 0.0585], ["Ga", 0.6658, 0.1662, 0.0588], ["Ga", 0.8341, 0.5007, 0.0591], ["Ga", 0.0017, 0.8341, 0.0585], ["Ga", 0.002, 0.3345, 0.0589], ["N", 0.0, 0.5, 0.0729], ["N", 0.1667, 0.8333, 0.0729], ["N", 0.0, 0.0, 0.0729], ["N", 0.1667, 0.3333, 0.0729], ["N", 0.3333, 0.6667, 0.0729], ["N", 0.3333, 0.1667, 0.0729], ["N", 0.5, 0.5, 0.0729], ["N", 0.6667, 0.8333, 0.0729], ["N", 0.5, 0.0, 0.0729], ["N", 0.6667, 0.3333, 0.0729], ["N", 0.8333, 0.6667, 0.0729], ["N", 0.8333, 0.1667, 0.0729], ["Ga", 0.0, 0.5, 0.117], ["Ga", 0.1667, 0.8333, 0.117], ["Ga", 0.0, 0.0, 0.117], ["Ga", 0.1667, 0.3333, 0.117], ["Ga", 0.3333, 0.6667, 0.117], ["Ga", 0.3333, 0.1667, 0.117], ["Ga", 0.5, 0.5, 0.117], ["Ga", 0.6667, 0.8333, 0.117], ["Ga", 0.5, 0.0, 0.117], ["Ga", 0.6667, 0.3333, 0.117], ["Ga", 0.8333, 0.6667, 0.117], ["Ga", 0.8333, 0.1667, 0.117], ["N", 0.1667, 0.6667, 0.1314], ["N", 0.3333, 1.0, 0.1314], ["N", 0.1667, 0.1667, 0.1314], ["N", 0.3333, 0.5, 0.1314], ["N", 0.5, 0.8333, 0.1314], ["N", 0.5, 0.3333, 0.1314], ["N", 0.6667, 0.6667, 0.1314], ["N", 0.8333, 1.0, 0.1314], ["N", 0.6667, 0.1667, 0.1314], ["N", 0.8333, 0.5, 0.1314], ["N", 0.0, 0.8333, 0.1314], ["N", 1.0, 0.3333, 0.1314], ["Ga", 0.1667, 0.6667, 0.1755], ["Ga", 0.3333, 1.0, 0.1755], ["Ga", 0.1667, 0.1667, 0.1755], ["Ga", 0.3333, 0.5, 0.1755], ["Ga", 0.5, 0.8333, 0.1755], ["Ga", 0.5, 0.3333, 0.1755], ["Ga", 0.6667, 0.6667, 0.1755], ["Ga", 0.8333, 1.0, 0.1755], ["Ga", 0.6667, 0.1667, 0.1755], ["Ga", 0.8333, 0.5, 0.1755], ["Ga", 0.0, 0.8333, 0.1755], ["Ga", 1.0, 0.3333, 0.1755], ["N", 0.0, 0.5, 0.1899], ["N", 0.1667, 0.8333, 0.1899], ["N", 0.0, 0.0, 0.1899], ["N", 0.1667, 0.3333, 0.1899], ["N", 0.3333, 0.6667, 0.1899], ["N", 0.3333, 0.1667, 0.1899], ["N", 0.5, 0.5, 0.1899], ["N", 0.6667, 0.8333, 0.1899], ["N", 0.5, 0.0, 0.1899], ["N", 0.6667, 0.3333, 0.1899], ["N", 0.8333, 0.6667, 0.1899], ["N", 0.8333, 0.1667, 0.1899], ["Ga", 0.0, 0.5, 0.234], ["Ga", 0.1667, 0.8333, 0.234], ["Ga", 0.0, 0.0, 0.234], ["Ga", 0.1667, 0.3333, 0.234], ["Ga", 0.3333, 0.6667, 0.234], ["Ga", 0.3333, 0.1667, 0.234], ["Ga", 0.5, 0.5, 0.234], ["Ga", 0.6667, 0.8333, 0.234], ["Ga", 0.5, 0.0, 0.234], ["Ga", 0.6667, 0.3333, 0.234], ["Ga", 0.8333, 0.6667, 0.234], ["Ga", 0.8333, 0.1667, 0.234], ["N", 0.1667, 0.6667, 0.2484], ["N", 0.3333, 1.0, 0.2484], ["N", 0.1667, 0.1667, 0.2484], ["N", 0.3333, 0.5, 0.2484], ["N", 0.5, 0.8333, 0.2484], ["N", 0.5, 0.3333, 0.2484], ["N", 0.6667, 0.6667, 0.2484], ["N", 0.8333, 1.0, 0.2484], ["N", 0.6667, 0.1667, 0.2484], ["N", 0.8333, 0.5, 0.2484], ["N", 0.0, 0.8333, 0.2484], ["N", 1.0, 0.3333, 0.2484], ["H", 0.3333, 1.0, 0.2713], ["H", 0.1667, 0.1667, 0.2713], ["H", 0.3333, 0.5, 0.2713], ["H", 0.5, 0.8333, 0.2713], ["H", 0.6667, 0.6667, 0.2713], ["H", 0.6667, 0.1667, 0.2713], ["H", 0.8333, 0.5, 0.2713], ["H", 0.0, 0.8333, 0.2713], ["H", 1.0, 0.3333, 0.2713], ["O", 0.1773, 0.0107, 0.9078], ["Zr", 0.3192, 0.6527, 0.758], ["Zr", 0.8558, 0.0414, 0.9369], ["O", 0.3826, 0.7023, 0.9567], ["Zr", 0.6109, 0.4507, 0.6965], ["Ta", 0.3402, 0.0285, 0.9311], ["O", 0.9813, 0.9829, 0.9587], ["Zr", 0.7708, 0.2542, 0.8228], ["O", 0.1701, 0.8747, 0.9556], ["O", 0.18, 0.4421, 0.7379], ["O", 0.153, 0.3112, 0.8362], ["Zr", 0.833, 0.8042, 0.7009], ["O", 0.065, 0.768, 0.89], ["O", 0.6749, 0.8918, 0.9587], ["O", 0.5855, 0.9956, 0.7304], ["O", 0.8133, 0.1857, 0.674], ["O", 0.0552, 0.4847, 0.9018], ["O", 0.7999, 0.4166, 0.9079], ["O", 0.9593, 0.23, 0.9124], ["O", 0.6685, 0.8111, 0.6721], ["Zr", 0.9821, 0.3846, 0.7579], ["O", 0.854, 0.203, 0.9616], ["O", 0.8715, 0.9579, 0.7902], ["O", 0.5271, 0.9933, 0.675], ["O", 0.6484, 0.3308, 0.7287], ["O", 0.6948, 0.0251, 0.9081], ["O", 0.3616, 0.6645, 0.6735], ["O", 0.7235, 0.3581, 0.9607], ["O", 0.8209, 0.3938, 0.79], ["Ta", 0.7331, 0.9601, 0.8712], ["O", 0.7425, 0.8876, 0.7278], ["O", 0.7751, 0.622, 0.6728], ["Ta", 0.3619, 0.3468, 0.7649], ["O", 0.701, 0.5941, 0.7289], ["O", 0.5219, 0.4801, 0.9587], ["O", 0.2227, 0.7058, 0.7264], ["O", 0.9291, 0.5164, 0.7387], ["O", 0.647, 0.0758, 0.7949], ["Zr", 0.7438, 0.0147, 0.7619], ["O", 0.9992, 0.5296, 0.6759], ["Zr", 0.4844, 0.3086, 0.8652], ["O", 0.2491, 0.3456, 0.8955], ["O", 0.4231, 0.7137, 0.8318], ["O", 0.713, 0.8033, 0.8417], ["O", 0.8754, 0.9247, 0.9024], ["O", 0.5283, 0.5062, 0.8454], ["O", 0.851, 0.6764, 0.9597], ["O", 0.0079, 0.7446, 0.7917], ["O", 0.2839, 0.8878, 0.8316], ["O", 0.0406, 0.9591, 0.8359], ["Zr", 0.8706, 0.7917, 0.812], ["O", 0.8995, 0.1107, 0.854], ["O", 0.3785, 0.9136, 0.9057], ["Zr", 0.9895, 0.8368, 0.926], ["O", 0.4686, 0.4743, 0.6713], ["O", 0.9157, 0.3692, 0.8535], ["Zr", 0.6686, 0.6484, 0.8762], ["O", 0.8326, 0.2063, 0.7374], ["Zr", 0.5015, 0.848, 0.9286], ["Zr", 0.3454, 0.3339, 0.9318], ["O", 0.4749, 0.0005, 0.9579], ["Ta", 0.0696, 0.6814, 0.7036], ["O", 0.5886, 0.7684, 0.8941], ["Ta", 0.1482, 0.7166, 0.8061], ["Zr", 0.0432, 0.1429, 0.8127], ["O", 0.211, 0.3365, 0.9597], ["Zr", 0.5331, 0.6422, 0.8111], ["O", 0.1994, 0.1951, 0.7803], ["O", 0.3772, 0.5111, 0.7823], ["Zr", 0.1853, 0.9515, 0.8617], ["O", 0.6285, 0.2841, 0.8454], ["O", 0.3386, 0.1699, 0.9603], ["O", 0.5538, 0.4658, 0.9018], ["O", 0.5585, 0.8098, 0.7827], ["O", 0.1649, 0.8159, 0.6738], ["O", 0.5196, 0.3556, 0.7789], ["O", 0.1335, 0.5563, 0.786], ["Zr", 0.479, 0.9005, 0.8141], ["O", 0.0169, 0.4999, 0.9606], ["Zr", 0.0749, 0.333, 0.8748], ["Zr", 0.6991, 0.4992, 0.9369], ["O", 0.8307, 0.6446, 0.8487], ["Zr", 0.5426, 0.837, 0.6998], ["Zr", 0.3074, 0.4801, 0.6973], ["Zr", 0.7387, 0.4851, 0.7609], ["O", 0.6294, 0.3016, 0.6719], ["O", 0.9634, 0.9488, 0.6738], ["O", 0.9816, 0.7738, 0.7201], ["O", 0.9328, 0.2255, 0.7922], ["O", 0.815, 0.6554, 0.9058], ["O", 0.45, 0.6609, 0.726], ["Ta", 0.9148, 0.3675, 0.9322], ["O", 0.3203, 0.816, 0.7814], ["O", 0.3934, 0.3661, 0.7232], ["O", 0.4401, 0.2049, 0.9085], ["O", 0.3135, 0.1497, 0.8518], ["Zr", 0.6792, 0.1768, 0.7029], ["O", 0.0868, 0.6315, 0.8428], ["Zr", 0.9362, 0.5667, 0.8743], ["O", 0.6116, 0.0004, 0.8508], ["O", 0.1638, 0.3446, 0.6722], ["O", 0.7076, 0.6353, 0.7907]]}, "structure_after_r2scan": {"lattice_angstrom": [[9.567, 5.524, 0.0], [-9.567, 5.524, 0.0], [0.0, 0.0, 44.404]], "sites_fractional": [["Ga", 0.9969, 0.4987, 0.6346], ["Ga", 0.1607, 0.8263, 0.6331], ["Ga", 0.9913, 0.99, 0.6341], ["Ga", 0.16, 0.3308, 0.6313], ["Ga", 0.3321, 0.6643, 0.6322], ["Ga", 0.3302, 0.164, 0.625], ["Ga", 0.4928, 0.4988, 0.63], ["Ga", 0.6652, 0.8295, 0.6309], ["Ga", 0.5019, 0.9969, 0.6335], ["Ga", 0.6627, 0.3259, 0.6308], ["Ga", 0.8239, 0.6571, 0.6322], ["Ga", 0.8292, 0.1659, 0.6337], ["N", 0.1648, 0.6629, 0.618], ["N", 0.3313, 0.9956, 0.619], ["N", 0.1597, 0.16, 0.6185], ["N", 0.3272, 0.4964, 0.6163], ["N", 0.4982, 0.831, 0.6174], ["N", 0.4969, 0.3318, 0.6166], ["N", 0.6618, 0.6621, 0.6164], ["N", 0.8314, 0.0001, 0.6181], ["N", 0.6621, 0.1615, 0.6167], ["N", 0.8293, 0.4941, 0.6178], ["N", 0.994, 0.8253, 0.618], ["N", 0.9943, 0.3323, 0.6181], ["Ga", 0.1661, 0.6653, 0.5742], ["Ga", 0.3335, 0.9972, 0.5735], ["Ga", 0.1636, 0.1657, 0.5733], ["Ga", 0.3325, 0.5002, 0.5731], ["Ga", 0.4998, 0.8329, 0.5737], ["Ga", 0.5014, 0.3348, 0.5724], ["Ga", 0.6668, 0.6667, 0.5731], ["Ga", 0.8331, 0.0007, 0.5742], ["Ga", 0.6665, 0.1656, 0.5735], ["Ga", 0.8339, 0.4998, 0.5739], ["Ga", 0.999, 0.8321, 0.5742], ["Ga", 0.9983, 0.3337, 0.5742], ["N", 0.0, 0.5, 0.559], ["N", 0.1667, 0.8333, 0.559], ["N", 0.0, 0.0, 0.559], ["N", 0.1667, 0.3333, 0.559], ["N", 0.3333, 0.6667, 0.559], ["N", 0.3333, 0.1667, 0.559], ["N", 0.5, 0.5, 0.559], ["N", 0.6667, 0.8333, 0.559], ["N", 0.5, 0.0, 0.559], ["N", 0.6667, 0.3333, 0.559], ["N", 0.8333, 0.6667, 0.559], ["N", 0.8333, 0.1667, 0.559], ["Ga", 0.0, 0.5, 0.5149], ["Ga", 0.1667, 0.8333, 0.5149], ["Ga", 0.0, 0.0, 0.5149], ["Ga", 0.1667, 0.3333, 0.5149], ["Ga", 0.3333, 0.6667, 0.5149], ["Ga", 0.3333, 0.1667, 0.5149], ["Ga", 0.5, 0.5, 0.5149], ["Ga", 0.6667, 0.8333, 0.5149], ["Ga", 0.5, 0.0, 0.5149], ["Ga", 0.6667, 0.3333, 0.5149], ["Ga", 0.8333, 0.6667, 0.5149], ["Ga", 0.8333, 0.1667, 0.5149], ["N", 0.1667, 0.6667, 0.5005], ["N", 0.3333, 1.0, 0.5005], ["N", 0.1667, 0.1667, 0.5005], ["N", 0.3333, 0.5, 0.5005], ["N", 0.5, 0.8333, 0.5005], ["N", 0.5, 0.3333, 0.5005], ["N", 0.6667, 0.6667, 0.5005], ["N", 0.8333, 1.0, 0.5005], ["N", 0.6667, 0.1667, 0.5005], ["N", 0.8333, 0.5, 0.5005], ["N", 0.0, 0.8333, 0.5005], ["N", 1.0, 0.3333, 0.5005], ["Ga", 0.1667, 0.6667, 0.4564], ["Ga", 0.3333, 1.0, 0.4564], ["Ga", 0.1667, 0.1667, 0.4564], ["Ga", 0.3333, 0.5, 0.4564], ["Ga", 0.5, 0.8333, 0.4564], ["Ga", 0.5, 0.3333, 0.4564], ["Ga", 0.6667, 0.6667, 0.4564], ["Ga", 0.8333, 1.0, 0.4564], ["Ga", 0.6667, 0.1667, 0.4564], ["Ga", 0.8333, 0.5, 0.4564], ["Ga", 0.0, 0.8333, 0.4564], ["Ga", 1.0, 0.3333, 0.4564], ["N", 0.0, 0.5, 0.442], ["N", 0.1667, 0.8333, 0.442], ["N", 0.0, 0.0, 0.442], ["N", 0.1667, 0.3333, 0.442], ["N", 0.3333, 0.6667, 0.442], ["N", 0.3333, 0.1667, 0.442], ["N", 0.5, 0.5, 0.442], ["N", 0.6667, 0.8333, 0.442], ["N", 0.5, 0.0, 0.442], ["N", 0.6667, 0.3333, 0.442], ["N", 0.8333, 0.6667, 0.442], ["N", 0.8333, 0.1667, 0.442], ["Ga", 0.0, 0.5, 0.3979], ["Ga", 0.1667, 0.8333, 0.3979], ["Ga", 0.0, 0.0, 0.3979], ["Ga", 0.1667, 0.3333, 0.3979], ["Ga", 0.3333, 0.6667, 0.3979], ["Ga", 0.3333, 0.1667, 0.3979], ["Ga", 0.5, 0.5, 0.3979], ["Ga", 0.6667, 0.8333, 0.3979], ["Ga", 0.5, 0.0, 0.3979], ["Ga", 0.6667, 0.3333, 0.3979], ["Ga", 0.8333, 0.6667, 0.3979], ["Ga", 0.8333, 0.1667, 0.3979], ["N", 0.1667, 0.6667, 0.3835], ["N", 0.3333, 1.0, 0.3835], ["N", 0.1667, 0.1667, 0.3835], ["N", 0.3333, 0.5, 0.3835], ["N", 0.5, 0.8333, 0.3835], ["N", 0.5, 0.3333, 0.3835], ["N", 0.6667, 0.6667, 0.3835], ["N", 0.8333, 1.0, 0.3835], ["N", 0.6667, 0.1667, 0.3835], ["N", 0.8333, 0.5, 0.3835], ["N", 0.0, 0.8333, 0.3835], ["N", 1.0, 0.3333, 0.3835], ["H", 0.3333, 1.0, 0.3605], ["H", 0.1667, 0.1667, 0.3605], ["H", 0.3333, 0.5, 0.3605], ["H", 0.5, 0.8333, 0.3605], ["H", 0.6667, 0.6667, 0.3605], ["H", 0.6667, 0.1667, 0.3605], ["H", 0.8333, 0.5, 0.3605], ["H", 0.0, 0.8333, 0.3605], ["H", 1.0, 0.3333, 0.3605], ["Ga", 0.006, 0.5049, 0.0015], ["Ga", 0.1706, 0.8399, 0.9974], ["Ga", 0.0041, 0.0017, 0.0004], ["Ga", 0.1732, 0.337, 0.9992], ["Ga", 0.3408, 0.672, 0.9969], ["Ga", 0.336, 0.17, 0.0015], ["Ga", 0.5041, 0.5015, 0.9999], ["Ga", 0.6685, 0.8413, 0.9993], ["Ga", 0.5004, 0.0032, 0.9994], ["Ga", 0.6748, 0.3358, 0.0011], ["Ga", 0.8397, 0.6719, 0.0013], ["Ga", 0.838, 0.1747, 0.003], ["N", 0.1745, 0.6746, 0.0125], ["N", 0.3347, 0.0021, 0.0144], ["N", 0.1684, 0.1684, 0.0148], ["N", 0.3394, 0.506, 0.0136], ["N", 0.5025, 0.8383, 0.0142], ["N", 0.5062, 0.336, 0.0148], ["N", 0.6701, 0.6731, 0.0132], ["N", 0.8378, 0.0048, 0.0144], ["N", 0.667, 0.1669, 0.015], ["N", 0.8393, 0.505, 0.0156], ["N", 0.0059, 0.8371, 0.0146], ["N", 0.0085, 0.3392, 0.0153], ["Ga", 0.1689, 0.6689, 0.0574], ["Ga", 0.3331, 0.9996, 0.0582], ["Ga", 0.1665, 0.167, 0.0585], ["Ga", 0.3341, 0.5014, 0.0577], ["Ga", 0.4999, 0.8338, 0.0579], ["Ga", 0.5008, 0.3337, 0.0585], ["Ga", 0.6668, 0.6677, 0.0579], ["Ga", 0.8338, 1.0, 0.0584], ["Ga", 0.6656, 0.166, 0.0588], ["Ga", 0.8342, 0.5007, 0.059], ["Ga", 0.0016, 0.834, 0.0584], ["Ga", 0.002, 0.3345, 0.0589], ["N", 0.0, 0.5, 0.0729], ["N", 0.1667, 0.8333, 0.0729], ["N", 0.0, 0.0, 0.0729], ["N", 0.1667, 0.3333, 0.0729], ["N", 0.3333, 0.6667, 0.0729], ["N", 0.3333, 0.1667, 0.0729], ["N", 0.5, 0.5, 0.0729], ["N", 0.6667, 0.8333, 0.0729], ["N", 0.5, 0.0, 0.0729], ["N", 0.6667, 0.3333, 0.0729], ["N", 0.8333, 0.6667, 0.0729], ["N", 0.8333, 0.1667, 0.0729], ["Ga", 0.0, 0.5, 0.117], ["Ga", 0.1667, 0.8333, 0.117], ["Ga", 0.0, 0.0, 0.117], ["Ga", 0.1667, 0.3333, 0.117], ["Ga", 0.3333, 0.6667, 0.117], ["Ga", 0.3333, 0.1667, 0.117], ["Ga", 0.5, 0.5, 0.117], ["Ga", 0.6667, 0.8333, 0.117], ["Ga", 0.5, 0.0, 0.117], ["Ga", 0.6667, 0.3333, 0.117], ["Ga", 0.8333, 0.6667, 0.117], ["Ga", 0.8333, 0.1667, 0.117], ["N", 0.1667, 0.6667, 0.1314], ["N", 0.3333, 1.0, 0.1314], ["N", 0.1667, 0.1667, 0.1314], ["N", 0.3333, 0.5, 0.1314], ["N", 0.5, 0.8333, 0.1314], ["N", 0.5, 0.3333, 0.1314], ["N", 0.6667, 0.6667, 0.1314], ["N", 0.8333, 1.0, 0.1314], ["N", 0.6667, 0.1667, 0.1314], ["N", 0.8333, 0.5, 0.1314], ["N", 0.0, 0.8333, 0.1314], ["N", 1.0, 0.3333, 0.1314], ["Ga", 0.1667, 0.6667, 0.1755], ["Ga", 0.3333, 1.0, 0.1755], ["Ga", 0.1667, 0.1667, 0.1755], ["Ga", 0.3333, 0.5, 0.1755], ["Ga", 0.5, 0.8333, 0.1755], ["Ga", 0.5, 0.3333, 0.1755], ["Ga", 0.6667, 0.6667, 0.1755], ["Ga", 0.8333, 1.0, 0.1755], ["Ga", 0.6667, 0.1667, 0.1755], ["Ga", 0.8333, 0.5, 0.1755], ["Ga", 0.0, 0.8333, 0.1755], ["Ga", 1.0, 0.3333, 0.1755], ["N", 0.0, 0.5, 0.1899], ["N", 0.1667, 0.8333, 0.1899], ["N", 0.0, 0.0, 0.1899], ["N", 0.1667, 0.3333, 0.1899], ["N", 0.3333, 0.6667, 0.1899], ["N", 0.3333, 0.1667, 0.1899], ["N", 0.5, 0.5, 0.1899], ["N", 0.6667, 0.8333, 0.1899], ["N", 0.5, 0.0, 0.1899], ["N", 0.6667, 0.3333, 0.1899], ["N", 0.8333, 0.6667, 0.1899], ["N", 0.8333, 0.1667, 0.1899], ["Ga", 0.0, 0.5, 0.234], ["Ga", 0.1667, 0.8333, 0.234], ["Ga", 0.0, 0.0, 0.234], ["Ga", 0.1667, 0.3333, 0.234], ["Ga", 0.3333, 0.6667, 0.234], ["Ga", 0.3333, 0.1667, 0.234], ["Ga", 0.5, 0.5, 0.234], ["Ga", 0.6667, 0.8333, 0.234], ["Ga", 0.5, 0.0, 0.234], ["Ga", 0.6667, 0.3333, 0.234], ["Ga", 0.8333, 0.6667, 0.234], ["Ga", 0.8333, 0.1667, 0.234], ["N", 0.1667, 0.6667, 0.2484], ["N", 0.3333, 1.0, 0.2484], ["N", 0.1667, 0.1667, 0.2484], ["N", 0.3333, 0.5, 0.2484], ["N", 0.5, 0.8333, 0.2484], ["N", 0.5, 0.3333, 0.2484], ["N", 0.6667, 0.6667, 0.2484], ["N", 0.8333, 1.0, 0.2484], ["N", 0.6667, 0.1667, 0.2484], ["N", 0.8333, 0.5, 0.2484], ["N", 0.0, 0.8333, 0.2484], ["N", 1.0, 0.3333, 0.2484], ["H", 0.3333, 1.0, 0.2713], ["H", 0.1667, 0.1667, 0.2713], ["H", 0.3333, 0.5, 0.2713], ["H", 0.5, 0.8333, 0.2713], ["H", 0.6667, 0.6667, 0.2713], ["H", 0.6667, 0.1667, 0.2713], ["H", 0.8333, 0.5, 0.2713], ["H", 0.0, 0.8333, 0.2713], ["H", 1.0, 0.3333, 0.2713], ["O", 0.1736, 0.0057, 0.9078], ["Zr", 0.3103, 0.6471, 0.7576], ["Zr", 0.854, 0.0372, 0.9369], ["O", 0.3799, 0.6999, 0.9562], ["Zr", 0.6093, 0.4511, 0.6966], ["Ta", 0.3386, 0.0263, 0.9311], ["O", 0.9793, 0.9792, 0.9586], ["Zr", 0.7541, 0.2475, 0.8229], ["O", 0.1689, 0.8715, 0.9553], ["O", 0.1752, 0.4394, 0.7379], ["O", 0.144, 0.3138, 0.8347], ["Zr", 0.8314, 0.8065, 0.7012], ["O", 0.0605, 0.7635, 0.8892], ["O", 0.6727, 0.8875, 0.9583], ["O", 0.5817, 0.9945, 0.7301], ["O", 0.8086, 0.1824, 0.6738], ["O", 0.0466, 0.477, 0.9012], ["O", 0.7927, 0.4087, 0.9076], ["O", 0.955, 0.2253, 0.9127], ["O", 0.665, 0.8096, 0.6722], ["Zr", 0.973, 0.3794, 0.7586], ["O", 0.8498, 0.1967, 0.9616], ["O", 0.8673, 0.9527, 0.7905], ["O", 0.524, 0.9913, 0.6747], ["O", 0.6434, 0.3306, 0.7286], ["O", 0.694, 0.0221, 0.9075], ["O", 0.3586, 0.6626, 0.6732], ["O", 0.7193, 0.3523, 0.9604], ["O", 0.8143, 0.3889, 0.7893], ["Ta", 0.7349, 0.9596, 0.8707], ["O", 0.7411, 0.8901, 0.7279], ["O", 0.7751, 0.6227, 0.6729], ["Ta", 0.3552, 0.3462, 0.765], ["O", 0.6986, 0.594, 0.7289], ["O", 0.5194, 0.4769, 0.9586], ["O", 0.2174, 0.7034, 0.7259], ["O", 0.9247, 0.5141, 0.7384], ["O", 0.6327, 0.078, 0.7927], ["Zr", 0.7404, 0.015, 0.7628], ["O", 0.9942, 0.5263, 0.6755], ["Zr", 0.4742, 0.3093, 0.865], ["O", 0.2454, 0.3367, 0.8945], ["O", 0.4282, 0.7206, 0.8329], ["O", 0.7135, 0.8026, 0.842], ["O", 0.871, 0.9154, 0.9027], ["O", 0.525, 0.5088, 0.8455], ["O", 0.8482, 0.6712, 0.9596], ["O", 0.0026, 0.7348, 0.7922], ["O", 0.2786, 0.8814, 0.8321], ["O", 0.04, 0.9548, 0.8351], ["Zr", 0.8687, 0.788, 0.8123], ["O", 0.9097, 0.1044, 0.856], ["O", 0.3785, 0.9133, 0.9053], ["Zr", 0.9871, 0.8314, 0.9258], ["O", 0.4667, 0.4737, 0.6713], ["O", 0.902, 0.3549, 0.8532], ["Zr", 0.6677, 0.6477, 0.8766], ["O", 0.8278, 0.2055, 0.7368], ["Zr", 0.4998, 0.8453, 0.9283], ["Zr", 0.3409, 0.3311, 0.9317], ["O", 0.4742, 0.9997, 0.9576], ["Ta", 0.0619, 0.6765, 0.7038], ["O", 0.5859, 0.7681, 0.8936], ["Ta", 0.1429, 0.7085, 0.8072], ["Zr", 0.0386, 0.1385, 0.8126], ["O", 0.2061, 0.3346, 0.9591], ["Zr", 0.5314, 0.644, 0.8112], ["O", 0.193, 0.1938, 0.7802], ["O", 0.3755, 0.5132, 0.7824], ["Zr", 0.1831, 0.9504, 0.8618], ["O", 0.6168, 0.2854, 0.8445], ["O", 0.3361, 0.1681, 0.96], ["O", 0.5501, 0.4645, 0.9019], ["O", 0.5601, 0.8142, 0.7833], ["O", 0.1572, 0.8109, 0.6738], ["O", 0.5132, 0.3544, 0.7786], ["O", 0.1272, 0.5503, 0.786], ["Zr", 0.4753, 0.9019, 0.8137], ["O", 0.0132, 0.4948, 0.9602], ["Zr", 0.0681, 0.3261, 0.8743], ["Zr", 0.696, 0.4947, 0.937], ["O", 0.8256, 0.6395, 0.8487], ["Zr", 0.5393, 0.8364, 0.7], ["Zr", 0.3034, 0.478, 0.6974], ["Zr", 0.7322, 0.483, 0.7613], ["O", 0.628, 0.3026, 0.6717], ["O", 0.9614, 0.9493, 0.6737], ["O", 0.9785, 0.7738, 0.7201], ["O", 0.919, 0.212, 0.7915], ["O", 0.8128, 0.6484, 0.9056], ["O", 0.4449, 0.66, 0.7261], ["Ta", 0.9081, 0.3608, 0.9324], ["O", 0.3143, 0.8082, 0.7819], ["O", 0.3887, 0.3674, 0.7234], ["O", 0.4335, 0.201, 0.9078], ["O", 0.3065, 0.1477, 0.8508], ["Zr", 0.6764, 0.1758, 0.7029], ["O", 0.0818, 0.6182, 0.8432], ["Zr", 0.9305, 0.5595, 0.8746], ["O", 0.6294, 0.0156, 0.848], ["O", 0.1624, 0.3433, 0.6718], ["O", 0.7037, 0.6335, 0.7907]]}, "definitions": "The barrier for holes is the channel's valence edge less the insulator's, and that for electrons is the insulator's conduction edge less the channel's. By our own rule, the glass's valence edge passes over one filled level for every 20 anions, which in oxides usually puts it 0.2 to 0.7 eV under the highest, and with nitrogen can put it further. Its conduction edge passes over up to as many empty levels that are spread over fewer than ten atoms.", "run_times": ["r²SCAN and HSE06 on the channel's crystal (4 atoms): 11 s on 16 vCPUs (Intel Xeon).", "melt, quench and vibrations of the glass with PET-MAD, 6 runs (93 atoms): 1,764 to 1,951 s each on 4 vCPUs (AMD EPYC).", "r²SCAN relaxation of the glass in the DFT code, 6 runs (93 atoms): 109 to 373 s each on 16 vCPUs (AMD EPYC, Intel Xeon).", "levels of the glass in the DFT code, once with HSE06 and twice with dielectric-dependent PBE0, 6 runs (93 atoms): 173 to 375 s each on 16 vCPUs (AMD EPYC).", "melt and quench of the insulator on the channel with PET-MAD, 10 runs (270 atoms): 795 to 1,571 s each on 16 vCPUs (AMD EPYC, Intel Xeon).", "r²SCAN relaxation of the stack in the DFT code, 10 runs (360 atoms): 371 to 1,158 s each on 16 vCPUs (AMD EPYC, Intel Xeon)."]}